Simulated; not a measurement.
{"formula": "Tl5Nb2S4Cl9", "space_group": "Immm", "property": "electric field gradients and quadrupole couplings", "method": {"name": "r²SCAN+rVV10", "program": "dft", "known_error": "In our tests on 74 crystals, 83 quadrupole couplings of various elements lay typically 10% from the measured ones, and within 25% four times in five, though small ones can be far off."}, "notes": ["The gradients are for atoms at rest. Vzz is the tensor's principal value of largest size. A coupling is the size of eQVzz/h, for the isotope's tabulated quadrupole moment Q (Stone, IAEA, INDC(NDS)-0833, 2021). A site's number counts its element's sites in the structure's order.", "Spin–orbit coupling is left out, which can move the gradients at and beside Tl. In our tests it moved some heavy elements' by next to nothing, and Bi's in Bi₂Se₃ by over half.", "We haven't compared a gradient at Tl1 and Tl2 with measurement, so the known error doesn't cover it.", "The remaining notes are on the crystal's structure and ground state.", "The gap in r²SCAN+rVV10 is typically 20 to 30% too narrow, by our tests."], "values": {"sites": {"Tl1": {"Vzz_1e21_V_per_m2": 8.89, "asymmetry": 0.39}, "Tl2": {"Vzz_1e21_V_per_m2": -5.66, "asymmetry": 0.55}, "Nb": {"Vzz_1e21_V_per_m2": 9.48, "asymmetry": 0.31, "isotope": "93Nb", "quadrupole_coupling_size_MHz": 73.3, "highest_NQR_line_MHz": 12.1}, "S": {"Vzz_1e21_V_per_m2": 18.8, "asymmetry": 0.2, "isotope": "33S", "quadrupole_coupling_size_MHz": 31.5, "highest_NQR_line_MHz": 15.9}, "Cl1": {"Vzz_1e21_V_per_m2": -1.2, "asymmetry": 0.06, "Vzz_axis": "along b", "isotope": "35Cl", "quadrupole_coupling_size_MHz": 2.36, "highest_NQR_line_MHz": 1.18}, "Cl2": {"Vzz_1e21_V_per_m2": 10.8, "asymmetry": 0.27, "Vzz_axis": "towards a neighbouring Nb", "isotope": "35Cl", "quadrupole_coupling_size_MHz": 21.4, "highest_NQR_line_MHz": 10.8}, "Cl3": {"Vzz_1e21_V_per_m2": 7.98, "asymmetry": 0.05, "Vzz_axis": "towards a neighbouring Nb", "isotope": "35Cl", "quadrupole_coupling_size_MHz": 15.8, "highest_NQR_line_MHz": 7.89}}}, "structure": {"cell": {"a": 6.939, "b": 9.411, "c": 15.686}, "sites": [["Tl", "2a", 0, 0, 0], ["Tl", "8l", 0, 0.2834, 0.3343], ["Nb", "4j", 0.5, 0, 0.4079], ["S", "8n", 0.2558, 0.3932, 0], ["Cl", "2b", 0, 0.5, 0.5], ["Cl", "8l", 0, 0.2343, 0.1379], ["Cl", "8m", 0.2525, 0, 0.2891]], "relaxed_in": "r²SCAN+rVV10", "starting_structure": "a calculated one from the Materials Project"}, "ground_state": {"method": "r²SCAN+rVV10", "program": "dft", "energy_above_hull_meV_per_atom": 0, "magnetic_order": "none"}, "notes_on_the_results": {"notes": ["By Löwdin's projections, Cl1's p orbital along the axis of Vzz holds 1.85 electrons, and the two across it 1.83 each on average; Cl2's p orbital along the axis of Vzz holds 1.69 electrons, and the two across it 1.86 each on average; Cl3's p orbital along the axis of Vzz holds 1.72 electrons, and the two across it 1.84 each on average. These counts move charge from anions to cations, so they compare only between sites with like neighbours, and to about 0.03 electron. In our tests an imbalance of under 0.2 electron followed the gradient poorly."]}, "run_times": {"this_property": ["r²SCAN+rVV10 single point with electric field gradients (20 atoms, 80 k-points): 12 s on 16 vCPUs (AMD EPYC).", "r²SCAN+rVV10 single point (20 atoms, 80 k-points): 17 s on 16 vCPUs (AMD EPYC).", "Together these used 7.7 vCPU-minutes."]}}